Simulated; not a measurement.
{"formula": "AgAlSnS4", "space_group": "Imma", "property": "Seebeck coefficient against doping and temperature", "of": {"carriers": "holes"}, "method": {"name": "Boltzmann equation at a constant relaxation time, on HSE06's bands with spin–orbit coupling, as our own script fitted them to its levels and r²SCAN's", "program": "The DFT code and BoltzTraP2 26.3.1", "known_error": "In our tests on 16 doped crystals with gaps under 1 eV in r²SCAN, it missed 66 measured coefficients by 20 μV/K in the median, and nine in ten by under 70."}, "notes": ["BoltzTraP2 interpolated the bands from 423 k-points that symmetry leaves distinct, and misses further points near the edges by about 6 meV.", "Each mass is that of one parabolic band with as many holes and the same conductivity or Seebeck coefficient.", "The values without an axis are for grains of all orientations side by side.", "While one sign of carrier conducts, the coefficient depends on how the relaxation time changes with energy, and not on its length. The second set of values has scattering in proportion to the density of states, which in doped crystals missed measurements by more, nearly always falling short, and sometimes had the wrong sign.", "Doping only moves the Fermi level in the static crystal's bands, which is crude at 10²¹ per cm³. Phonon drag and polarons are left out, and whether the crystal can be so doped or so heated isn't calculated.", "The remaining notes are on the crystal's structure and ground state.", "r²SCAN puts Cu's and Ag's filled d levels too high, so such a compound's gap is typically 0.6 to 1.1 eV too narrow, and can close."], "caution": "Some of these results are doubtful; see the notes after them.", "structure": {"cell": {"a": 7.29, "b": 7.561, "c": 10.482}, "sites": [["Ag", "4e", 0, 0.25, 0.6427], ["Al", "4c", 0.25, 0.25, 0.25], ["Sn", "4a", 0, 0, 0], ["S", "8h", 0, 0.0339, 0.243], ["S", "8i", 0.24, 0.25, 0.015]], "relaxed_in": "r²SCAN", "starting_structure": "a calculated one from the Alexandria database"}, "values": {"net_doping_per_cm3": [1e+18, 1e+19, 1e+20, 1e+21], "seebeck_coefficient_microvolt_per_K": {"300 K": [677, 479, 284, 105], "600 K": [752, 554, 356, 164], "900 K": [792, 596, 398, 204]}, "seebeck_coefficient_with_scattering_by_density_of_states_microvolt_per_K": {"300 K": [616, 418, 227, 70], "600 K": [708, 510, 313, 128], "900 K": [596, 559, 363, 172]}, "seebeck_coefficient_by_axis_microvolt_per_K": {"a": {"300 K": [684, 486, 290, 106], "600 K": [755, 556, 358, 165], "900 K": [794, 598, 400, 205]}, "b": {"300 K": [674, 476, 282, 115], "600 K": [760, 562, 365, 175], "900 K": [803, 607, 409, 215]}, "c": {"300 K": [673, 475, 280, 98], "600 K": [743, 545, 347, 153], "900 K": [782, 586, 387, 192]}}, "conductivity_over_relaxation_time_1e18_per_ohm_m_s": {"300 K": [0.037, 0.37, 3.6, 30], "600 K": [0.027, 0.27, 2.7, 24], "900 K": [0.022, 0.22, 2.1, 20]}, "conductivity_over_relaxation_time_by_axis_1e18_per_ohm_m_s": {"a": {"300 K": [0.037, 0.37, 3.7, 32], "600 K": [0.029, 0.28, 2.8, 25], "900 K": [0.023, 0.23, 2.3, 21]}, "b": {"300 K": [0.03, 0.3, 2.9, 24], "600 K": [0.023, 0.23, 2.3, 20], "900 K": [0.019, 0.19, 1.9, 18]}, "c": {"300 K": [0.043, 0.43, 4.2, 34], "600 K": [0.03, 0.3, 3.0, 26], "900 K": [0.023, 0.23, 2.3, 20]}}, "undoped_seebeck_coefficient_microvolt_per_K": {"900 K": -439}, "undoped_seebeck_coefficient_with_scattering_by_density_of_states_microvolt_per_K": {"900 K": -734}, "undoped_seebeck_coefficient_by_axis_microvolt_per_K": {"a": {"900 K": -428}, "b": {"900 K": -472}, "c": {"900 K": -418}}, "undoped_conductivity_over_relaxation_time_1e18_per_ohm_m_s": {"900 K": 0.002}, "undoped_conductivity_over_relaxation_time_by_axis_1e18_per_ohm_m_s": {"a": {"900 K": 0.0021}, "b": {"900 K": 0.0019}, "c": {"900 K": 0.002}}, "undoped_carriers_of_each_sign_per_cm3": {"900 K": 1.8e+16}, "fermi_level_below_the_valence_band_top_eV": {"300 K": [-0.14, -0.08, -0.02, 0.07], "600 K": [-0.34, -0.22, -0.1, 0.04], "900 K": [-0.56, -0.39, -0.21, -0.01]}, "conductivity_mass_in_electron_masses": {"300 K": [0.77, 0.77, 0.78, 0.94], "600 K": [1.0, 1.0, 1.0, 1.2], "900 K": [1.3, 1.3, 1.3, 1.4]}, "seebeck_mass_in_electron_masses": {"300 K": [4.2, 4.2, 4.1, 3.8], "600 K": [3.7, 3.7, 3.7, 3.5], "900 K": [3.4, 3.4, 3.4, 3.3]}, "highest_power_factor_over_relaxation_time_1e10_W_per_m_K2_s": {"300 K": 40, "600 K": 64, "900 K": 82}, "doping_at_that_power_factor_per_cm3": {"300 K": 4e+20, "600 K": 8e+20, "900 K": 1e+21}, "seebeck_coefficient_at_that_power_factor_microvolt_per_K": {"300 K": 167, "600 K": 182, "900 K": 204}, "gap_of_these_bands_eV": 1.41}, "ground_state": {"method": "r²SCAN", "program": "dft", "energy_above_hull_meV_per_atom": 17, "magnetic_order": "none"}, "notes_on_the_results": {"notes": ["The bands are r²SCAN's, corrected by a fit to HSE06's own levels at 36 k-points. Near the edges the fit misses a point that is left out of it by about 5 meV, on average.", "The bands have a gap of 1.41 eV, against a gap of 0.88 eV in r²SCAN with spin–orbit coupling.", "Within 0.3 eV of their top, the valence bands have maxima at a point near k = (0.23, 0.18, 0.38) (8 valleys) and at a point near k = (0.43, 0, 0) (2 valleys, 0.09 eV lower). Here k is in the reciprocal axes of the conventional cell. Valleys with a barrier of under 15 meV between them count as one.", "At 900 K and light doping, the undoped crystal's own electrons and holes shrink the second set's values, which then hang on the gap.", "The undoped values hang on the gap, and the coefficient above all on the assumption that electrons and holes have the same relaxation time. At 900 K they hold only for a perfect crystal, since a real one's defects can outnumber so few carriers. At 900 K the coefficient can be tens of μV/K off, since the sums count no state over 18 kT from the Fermi level. At 300 and 600 K the gap is too wide for the sums to give them.", "The highest power factor is sought among the dopings of 10¹⁷ to 10²¹ per cm³ that give the coefficient the carriers' own sign, and leave the Fermi level within 0.5 eV of the gap. At 900 K it is still rising at one of those limits."]}, "run_times": {"this_property": ["r²SCAN+SOC single point with band energies, 8 runs (14 atoms, 4×4×4 k-mesh): from 14 s (bands at 14 k-points) to 35 s (bands at 86 k-points) on 16 vCPUs (AMD EPYC), summing to 3.5 min.", "Gaussian-process model of a hybrid's correction to the bands, 3 runs: 2 to 3 s each on 4 vCPUs (Intel Xeon), summing to 8 s.", "HSE06+SOC single point with band energies, 2 runs (14 atoms, 16 k-points, light settings): 85 s (bands at 12 k-points) and 2.0 min (bands at 18 k-points) on 16 vCPUs (AMD EPYC).", "BoltzTraP2, band interpolation and Boltzmann transport (14 atoms, 13 bands, 423 irreducible k-points): 5 s on 4 vCPUs (Intel Xeon).", "BoltzTraP2, band interpolation and search for valleys (14 atoms, 13 bands, 423 irreducible k-points): 3 s on 4 vCPUs (Intel Xeon).", "Together these used 1.9 vCPU-hours."]}}